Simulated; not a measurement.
{"material": "amorphous SiO₂/largely crystalline HfO₂ with an oxide layer of 50% Ta and 50% Tl", "family": "dipole layers between amorphous silica and largely crystalline hafnia", "design": {"dopant": "Tl", "codopant": "Ta", "share": 50}, "added_cations_1e14_per_cm2": {"Ta": 3.63, "Tl": 3.63}, "method": "Learned potentials made this structure. NEP89 quenched the two films, and PET-MAD relaxed them, and then, with every mass set to 25 u, melted the middle of the stack at 5000 K, held it at 3200 K for 4.5 ps, cooled it to 1400 K in 9 ps and then to 100 K, and relaxed it. r²SCAN at 500 eV (PAW, Γ point, dipole correction) then relaxed it for up to 12 steps, towards 0.12 eV/Å. Atoms tagged 0 stayed where the potentials put them, and those tagged 2 moved as one body. The undoped stacks' and crystalline oxides' values were calculated beforehand in the DFT code, with the same PAW files. A threshold shift is the vacuum step of a blank, which is the same stack with a layer of HfO₂, less this stack's.", "check_against_measurements": "This method missed its check: for six elements, differences between mean shifts were 0.32 V off, where 0.25 was allowed and predicting no change gives 0.44. That supports a large change's direction, and not its size. The other quantities are unchecked. No measured shift was compared for Tl.", "limits": "There is no silicon channel, gate metal or fixed charge, and the layer was put at the interface by hand. The potentials have no explicit long-range electrostatics. PET-MAD's energies favour large dipoles more than r²SCAN's do, so it probably exaggerates differences between layers. The slab's free faces can set its gap. The melt's height is fixed by an assumed volume for each oxide, which the added thickness mostly repeats.", "note": "This is one small glass. Its step scatters from glass to glass by 0.6 to 1.2 V, depending on the layer, so only the mean of many is a prediction. A state's shares are as the DFT code divides it among the atoms, and another division would give other shares.", "zero_of_the_shifts": "The blank only adds HfO₂ to HfO₂, which should shift nothing, yet its vacuum step lies 0.26 ± 0.05 V from that of the stack with no layer, for an unknown cause. So the zero of these shifts is unsure by about that much, and those from the blank were mostly more negative than the measured ones.", "threshold_shift_of_all_cells_V": {"mean": -0.627, "standard_error": 0.073, "cells": 128, "mean_from_the_stack_with_no_layer": -0.362}, "r2SCAN": {"vacuum_step_hafnia_less_silica_eV": -1.278, "slab_gap_eV": 3.416, "highest_filled_state_shares": {"O": 0.57, "Si": 0.03, "Hf": 0.0, "Ta": 0.0, "Tl": 0.39}, "lowest_empty_state_shares": {"O": 0.36, "Si": 0.01, "Hf": 0.08, "Ta": 0.54, "Tl": 0.01}, "threshold_shift_V": -0.58, "largest_force_left_eV_per_angstrom": 0.079, "dopants": {"Ta": {"effective_coordination_number": 4.85, "oxygen_bond_angstrom": 1.925, "share_of_its_oxygens_on_Si": 0.22, "share_of_its_oxygens_on_Hf": 0.61}, "Tl": {"effective_coordination_number": 4.63, "oxygen_bond_angstrom": 2.72, "share_of_its_oxygens_on_Si": 0.45, "share_of_its_oxygens_on_Hf": 0.59}}, "Si_O_Si_bridges": 42, "oxygens_on_one_Si": 12, "O_O_bonds": 0}, "structure_from_the_learned_potentials": {"cell_angstrom": [10.5, 10.5, 30.0], "elements": "O O Si O Si O O O O O Si Si O O O O O O O Si O O Si O O O O O Si O O O O Si O Si O Si O O Si O O O Si O O O Si O Si Si Si Si Si O O O O O O O O O Si Si Si Si O Si O Si Hf O O O Hf Hf O O O O O O Hf Hf O O O O O O O O O O O O O O O Hf Hf O O Hf Hf O O Hf Hf O O O Hf O O Hf Hf Hf O Hf O O O O O Hf O O Hf Hf O Hf O O O O Hf Hf O O Hf Hf O O O Ta Ta O Tl Tl Tl O O O O O O O Tl Ta Ta O", "tags": "00010011011110000011101100110101000001010110010010111111110011111000000011221221212122212111122122222211211112222122112211212112221121111212111211111111111111111111", "positions_angstrom": [[3.497, 2.172, 6.515], [4.709, 10.22, 8.842], [0.591, 2.062, 8.877], [7.374, 2.6, 9.504], [2.102, 1.363, 6.525], [1.678, 7.81, 5.417], [0.922, 1.771, 10.429], [3.619, 2.52, 12.414], [9.574, 1.588, 8.533], [8.938, 1.165, 10.897], [5.984, 3.406, 9.428], [0.843, 4.905, 11.43], [5.094, 3.927, 10.686], [1.025, 2.388, 5.86], [9.637, 4.157, 6.608], [4.038, 8.484, 6.069], [7.383, 0.137, 8.484], [5.687, 0.768, 6.675], [5.107, 8.587, 10.607], [3.858, 3.964, 11.768], [0.206, 5.894, 10.271], [10.448, 8.305, 9.15], [5.047, 10.217, 10.46], [8.357, 7.125, 10.571], [1.365, 6.654, 7.798], [8.922, 6.267, 8.229], [6.35, 6.903, 12.402], [2.39, 7.979, 10.056], [2.509, 8.99, 6.175], [9.075, 6.823, 15.623], [2.26, 10.498, 5.65], [3.764, 0.121, 11.412], [4.19, 7.248, 8.446], [8.236, 1.189, 9.352], [9.948, 6.637, 5.882], [6.011, 10.142, 7.816], [7.526, 5.428, 6.188], [3.994, 7.586, 10.048], [5.747, 3.474, 6.59], [4.41, 7.318, 14.067], [4.978, 2.168, 7.13], [0.789, 5.792, 12.806], [10.467, 1.369, 12.955], [4.911, 2.234, 8.773], [9.001, 5.64, 6.737], [8.284, 5.224, 12.626], [5.216, 6.1, 6.55], [1.629, 1.094, 8.074], [10.214, 2.014, 11.496], [0.963, 3.523, 8.237], [4.832, 6.462, 12.73], [9.597, 6.875, 9.552], [4.828, 7.74, 15.609], [3.892, 0.968, 12.799], [7.922, 6.739, 12.096], [3.999, 6.57, 11.319], [4.457, 4.895, 13.004], [2.542, 0.516, 13.724], [6.573, 4.87, 8.643], [2.074, 9.091, 7.728], [6.461, 7.571, 15.699], [6.376, 0.426, 10.91], [8.929, 7.577, 13.067], [4.503, 9.274, 16.019], [7.906, 7.68, 16.39], [6.244, 4.941, 7.036], [4.938, 7.596, 7.078], [1.471, 7.997, 8.723], [6.199, 8.6, 7.35], [1.042, 6.544, 6.199], [1.518, 5.007, 5.915], [0.704, 3.779, 6.635], [10.207, 7.508, 20.417], [4.798, 1.472, 16.916], [6.344, 6.459, 22.768], [9.844, 3.936, 22.578], [7.154, 6.065, 19.468], [8.094, 5.343, 23.06], [8.09, 9.222, 24.514], [8.225, 7.746, 20.364], [6.344, 3.934, 22.576], [1.379, 6.1, 16.334], [2.844, 6.458, 22.769], [8.946, 4.575, 18.659], [4.593, 5.344, 23.06], [1.092, 0.096, 23.046], [8.097, 6.784, 24.58], [8.866, 2.301, 20.269], [9.843, 1.215, 22.76], [8.033, 10.408, 20.94], [0.139, 6.794, 18.582], [1.816, 2.126, 16.252], [6.09, 4.815, 18.294], [4.591, 9.223, 24.517], [4.594, 6.783, 24.583], [4.508, 5.038, 20.991], [6.341, 9.186, 22.564], [4.592, 3.97, 24.529], [9.844, 6.461, 22.758], [4.591, 1.528, 24.574], [9.844, 9.189, 22.562], [6.344, 7.933, 24.15], [9.834, 5.547, 17.218], [5.75, 7.377, 19.808], [2.844, 9.184, 22.563], [9.647, 5.795, 13.905], [9.796, 3.976, 20.386], [0.853, 5.497, 20.915], [6.108, 10.013, 18.592], [1.092, 5.344, 23.058], [9.844, 7.931, 24.145], [1.094, 3.97, 24.53], [1.093, 1.527, 24.576], [3.003, 0.636, 18.782], [2.844, 7.932, 24.151], [2.842, 1.21, 22.758], [1.455, 3.309, 14.107], [1.81, 2.227, 18.352], [9.843, 2.677, 24.158], [6.343, 2.676, 24.156], [8.003, 6.815, 17.754], [9.789, 0.577, 20.241], [8.092, 3.969, 24.532], [4.066, 6.828, 16.731], [2.842, 3.934, 22.575], [4.692, 10.145, 20.929], [1.082, 8.921, 16.952], [4.592, 0.094, 23.044], [1.088, 6.782, 24.58], [6.343, 1.211, 22.762], [4.274, 4.974, 17.726], [2.738, 4.51, 20.455], [8.093, 1.527, 24.578], [2.828, 9.674, 20.325], [0.003, 1.084, 18.268], [10.049, 4.469, 15.417], [1.613, 8.101, 20.09], [1.092, 9.222, 24.516], [2.104, 7.424, 17.981], [8.093, 0.097, 23.045], [3.479, 8.786, 18.56], [8.209, 5.181, 20.978], [6.488, 9.098, 20.406], [2.843, 2.676, 24.154], [2.917, 5.875, 18.934], [3.503, 4.249, 16.019], [0.886, 3.992, 17.608], [10.126, 9.952, 17.222], [1.636, 4.208, 15.827], [5.174, 0.789, 13.697], [0.802, 8.868, 12.172], [6.129, 2.62, 20.32], [7.374, 10.412, 13.008], [9.85, 9.34, 19.107], [1.142, 0.179, 20.934], [10.426, 0.443, 15.556], [10.284, 3.647, 11.596], [3.436, 3.412, 18.85], [2.383, 4.426, 11.176], [8.474, 9.184, 16.604], [5.827, 2.688, 15.044], [4.552, 10.348, 17.63], [1.145, 1.47, 14.494], [1.146, 2.97, 20.125]]}, "structure_after_r2SCAN": {"cell_angstrom": [10.5, 10.5, 30.0], "elements": "O O Si O Si O O O O O Si Si O O O O O O O Si O O Si O O O O O Si O O O O Si O Si O Si O O Si O O O Si O O O Si O Si Si Si Si Si O O O O O O O O O Si Si Si Si O Si O Si Hf O O O Hf Hf O O O O O O Hf Hf O O O O O O O O O O O O O O O Hf Hf O O Hf Hf O O Hf Hf O O O Hf O O Hf Hf Hf O Hf O O O O O Hf O O Hf Hf O Hf O O O O Hf Hf O O Hf Hf O O O Ta Ta O Tl Tl Tl O O O O O O O Tl Ta Ta O", "tags": "00010011011110000011101100110101000001010110010010111111110011111000000011221221212122212111122122222211211112222122112211212112221121111212111211111111111111111111", "positions_angstrom": [[3.497, 2.172, 6.515], [4.709, 10.22, 8.842], [0.591, 2.062, 8.877], [7.374, 2.6, 9.502], [2.102, 1.363, 6.525], [1.678, 7.81, 5.417], [0.922, 1.766, 10.424], [3.591, 2.511, 12.386], [9.574, 1.588, 8.533], [8.928, 1.162, 10.888], [5.985, 3.403, 9.416], [0.848, 4.889, 11.409], [5.096, 3.912, 10.674], [1.025, 2.388, 5.86], [9.637, 4.157, 6.608], [4.038, 8.484, 6.069], [7.383, 0.137, 8.484], [5.687, 0.768, 6.675], [5.084, 8.579, 10.62], [3.85, 3.947, 11.739], [0.197, 5.878, 10.26], [10.448, 8.305, 9.15], [5.05, 10.204, 10.458], [8.351, 7.13, 10.549], [1.365, 6.654, 7.798], [8.922, 6.267, 8.229], [6.34, 6.878, 12.362], [2.386, 7.982, 10.056], [2.509, 8.99, 6.175], [9.108, 6.746, 15.554], [2.26, 10.498, 5.65], [3.78, 0.135, 11.394], [4.19, 7.248, 8.446], [8.236, 1.189, 9.352], [9.948, 6.637, 5.882], [6.011, 10.142, 7.816], [7.526, 5.428, 6.188], [3.981, 7.581, 10.038], [5.747, 3.474, 6.59], [4.38, 7.296, 13.995], [4.978, 2.168, 7.13], [0.803, 5.77, 12.787], [10.449, 1.301, 12.911], [4.911, 2.234, 8.773], [9.001, 5.64, 6.737], [8.264, 5.184, 12.556], [5.216, 6.1, 6.55], [1.629, 1.094, 8.074], [10.21, 1.999, 11.481], [0.963, 3.523, 8.237], [4.824, 6.428, 12.678], [9.6, 6.876, 9.546], [4.842, 7.645, 15.534], [3.899, 0.973, 12.784], [7.908, 6.711, 12.062], [4.005, 6.52, 11.263], [4.452, 4.868, 12.975], [2.568, 0.455, 13.686], [6.573, 4.87, 8.643], [2.074, 9.091, 7.728], [6.472, 7.437, 15.585], [6.394, 0.386, 10.902], [8.917, 7.528, 13.046], [4.537, 9.178, 15.949], [7.903, 7.562, 16.311], [6.244, 4.941, 7.036], [4.938, 7.596, 7.078], [1.471, 7.997, 8.723], [6.199, 8.6, 7.35], [1.042, 6.544, 6.199], [1.518, 5.007, 5.915], [0.704, 3.779, 6.635], [10.243, 7.313, 20.334], [4.864, 1.349, 16.865], [6.344, 6.182, 22.663], [9.844, 3.659, 22.474], [7.177, 5.839, 19.373], [8.094, 5.066, 22.956], [8.09, 8.946, 24.409], [8.256, 7.49, 20.266], [6.344, 3.657, 22.472], [1.387, 5.969, 16.241], [2.844, 6.181, 22.665], [8.941, 4.456, 18.588], [4.593, 5.067, 22.955], [1.092, -0.181, 22.941], [8.097, 6.507, 24.476], [8.867, 2.096, 20.111], [9.843, 0.938, 22.655], [8.046, 10.167, 20.842], [0.159, 6.64, 18.48], [1.824, 2.0, 16.184], [6.101, 4.622, 18.172], [4.591, 8.946, 24.413], [4.594, 6.506, 24.478], [4.525, 4.791, 20.876], [6.341, 8.91, 22.46], [4.592, 3.693, 24.424], [9.844, 6.184, 22.654], [4.591, 1.251, 24.47], [9.844, 8.912, 22.458], [6.344, 7.656, 24.046], [9.817, 5.42, 17.137], [5.764, 7.158, 19.682], [2.844, 8.907, 22.459], [9.636, 5.708, 13.847], [9.785, 3.773, 20.281], [0.831, 5.314, 20.802], [6.146, 9.832, 18.511], [1.092, 5.067, 22.954], [9.844, 7.654, 24.04], [1.094, 3.693, 24.426], [1.093, 1.25, 24.472], [3.049, 0.514, 18.735], [2.844, 7.656, 24.046], [2.842, 0.933, 22.654], [1.431, 3.2, 14.052], [1.82, 2.063, 18.266], [9.843, 2.4, 24.053], [6.343, 2.399, 24.052], [7.977, 6.654, 17.647], [9.787, 0.373, 20.155], [8.092, 3.692, 24.428], [4.085, 6.704, 16.633], [2.842, 3.657, 22.47], [4.708, 9.903, 20.832], [1.08, 8.771, 16.856], [4.592, -0.183, 22.94], [1.088, 6.505, 24.476], [6.343, 0.934, 22.657], [4.29, 4.846, 17.629], [2.74, 4.346, 20.336], [8.093, 1.25, 24.474], [2.837, 9.502, 20.224], [0.037, 0.905, 18.191], [10.024, 4.367, 15.331], [1.64, 7.919, 19.98], [1.092, 8.945, 24.412], [2.116, 7.281, 17.888], [8.093, -0.18, 22.94], [3.48, 8.666, 18.444], [8.162, 4.899, 20.891], [6.5, 8.863, 20.305], [2.843, 2.399, 24.05], [2.94, 5.742, 18.847], [3.508, 4.116, 15.933], [0.86, 3.851, 17.525], [10.124, 9.801, 17.134], [1.64, 4.094, 15.761], [5.195, 0.831, 13.669], [0.672, 8.81, 12.186], [6.124, 2.395, 20.184], [7.394, 10.399, 13.006], [9.854, 9.155, 19.016], [1.14, -0.034, 20.839], [10.413, 0.314, 15.485], [10.288, 3.632, 11.605], [3.427, 3.282, 18.716], [2.38, 4.412, 11.134], [8.434, 9.074, 16.547], [5.912, 2.646, 15.083], [4.595, 10.226, 17.573], [1.134, 1.358, 14.441], [1.155, 2.795, 20.029]]}, "run_times": ["melt and quench of 2 cells with the learned potential PET-MAD, 64 runs (164 atoms): 2,117 to 5,622 s each on 4 vCPUs (AMD EPYC, Intel Xeon).", "r²SCAN relaxation, 128 runs (164 atoms): 115 to 777 s each on 16 vCPUs (AMD EPYC, Intel Xeon).", "HSE06 single point, 4 runs (164 atoms): 643 to 810 s each on 16 vCPUs (AMD EPYC)."]}